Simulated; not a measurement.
{"formula": "Li2GeAs2", "space_group": "P2_1/c", "property": "orbital make-up of the electronic states", "method": {"name": "r²SCAN, with Löwdin's projections of the states", "program": "our DFT code", "known_error": "In our tests on 61 crystals, our DFT code and VASP agreed within 0.05 eV on a centre and 1 point on a share nine times in ten, but another choice of orbitals often changes a share by 10 to 60% of itself, and typically moves a centre by 0.1 eV, or by 0.3 for an early metal's d and 0.7 for a metal's p."}, "notes": ["Our DFT code projects the states on free atoms' orbitals, made orthogonal by Löwdin's method, and our own script averages over energy, so counts and shares are approximate.", "A shell's centre is the mean energy of the middle 80% of its filled states, over all its element's atoms, and its marks are the means around their 10% and 90% points. Its count includes its share of the bonds, so a formally empty shell has one too.", "Energies are from the valence-band top, and states are counted down to −17 eV. A shell may have gaps between its marks, so its centre is a mean and needn't be a level. Weight in a distant band can pull a mark far out, and the centre too.", "The shares of the highest filled and the lowest empty state are means over any states that are degenerate with them. Those within 0.3 eV can differ, since a flatter band nearby can outweigh that state.", "The rest of the states lies in shells that aren't named, such as most elements' outer s, or in no orbital, as between the atoms. Most metals' empty p shells aren't projected on, so their neighbours' counts and shares take in part of that weight."], "caution": "The crystal's structure or ground state is in some doubt; see the notes after the results.", "structure": {"cell": {"a": 9.465, "b": 6.74, "c": 6.523, "beta": 92.49}, "sites": [["Li", "4e", 0.0348, 0.218, 0.0024], ["Li", "4e", 0.2239, 0.6492, 0.8848], ["Ge", "4e", 0.3669, 0.084, 0.8347], ["As", "4e", 0.1349, 0.5171, 0.2257], ["As", "4e", 0.3995, 0.0757, 0.2121]], "relaxed_in": "r²SCAN", "starting_structure": "a calculated one from the Alexandria database"}, "values": {"filled_shells": {"Ge 4s": {"electrons_per_atom": 1.3, "centre_eV": -9.28, "lower_mark_eV": -13.1, "upper_mark_eV": -5.4}, "Ge 4p": {"electrons_per_atom": 2.5, "centre_eV": null, "lower_mark_eV": null, "upper_mark_eV": -1.7}, "As 4s": {"electrons_per_atom": 1.6, "centre_eV": -10.34, "lower_mark_eV": -12.7, "upper_mark_eV": -5.4}, "As 4p": {"electrons_per_atom": 4.0, "centre_eV": -2.24, "lower_mark_eV": -5.7, "upper_mark_eV": -0.7}}, "shares_within_0.3_eV_of_the_valence_band_top_percent": {"As 4p": 95, "Ge 4p": 1, "the rest": 3}, "shares_within_0.3_eV_of_the_conduction_band_bottom_percent": {"As 4p": 52, "Ge 4s": 21, "Ge 4p": 11, "As 4s": 4, "the rest": 13}, "shares_of_the_highest_filled_state_percent": {"As 4p": 96, "Ge 4p": 2, "the rest": 3}, "shares_of_the_lowest_empty_state_percent": {"As 4p": 51, "Ge 4s": 23, "Ge 4p": 12, "As 4s": 4, "the rest": 10}}, "ground_state": {"method": "r²SCAN", "program": "our DFT code", "energy_above_hull_meV_per_atom": 41, "magnetic_order": "none"}, "notes_on_the_results": {"notes": ["Part of Ge 4p lies far down, among the s bands, which pull its lower mark down to −11.1 eV, and can pull its centre too, which comes out at −4.62 eV, so neither is given as a value.", "The remaining notes are on the crystal's structure and ground state.", "The crystal's relaxation moved far from the starting structure.", "At its size, the gap in r²SCAN is typically 20 to 40% too narrow, by our tests, and can be under half the real one."]}, "run_times": {"this_property": ["Our DFT code, r²SCAN single point with density of states (20 atoms, 48 k-points, 486-point k-mesh for the density of states): 60 s on 16 vCPUs (Intel Xeon)."]}}